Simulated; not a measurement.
{"formula": "Fe3(SO4)2(OH)5·2H2O", "space_group": "P1", "property": "band gap and magnetic moments under pressure", "method": {"name": "r²SCAN+U+rVV10 (U = 2.5 eV on Fe), from cells of slightly less and more volume with the shape and atoms relaxed, at 0 K", "program": "dft", "known_error": "In our tests of r²SCAN on nine mostly stiff crystals without moments, the gap's dE/d ln V was on average 1.0 eV from the measured one and its dE/dP 7 meV per GPa, though a soft crystal's error per GPa can be many times that, and those tests say nothing of a magnet's slopes."}, "notes": ["The remaining notes are on the crystal's structure and ground state.", "In our tests on oxides, the gap in r²SCAN with a U missed measured ones by 0.5 eV on average, and was about as often too wide as too narrow.", "r²SCAN+U+rVV10 can choose the wrong magnetic order, or give one to a crystal that really has none."], "caution": "The crystal's structure or ground state is in some doubt; see the notes after the results.", "values": {"gap_slope_with_pressure_meV_per_GPa": null, "gap_slope_with_log_volume_eV": null, "least_direct_gap_slope_with_log_volume_eV": null, "log_moment_slope_with_log_volume": null, "hydrostatic_bulk_modulus_GPa": null}, "structure": {"cell": {"a": 6.964, "b": 7.007, "c": 7.072, "alpha": 64.18, "beta": 63.08, "gamma": 62.95}, "sites": [["Fe", "1a", 0, 0, 0], ["Fe", "1a", 0.0041, 0.5253, 0.4784], ["Fe", "1a", 0.4943, 0.0137, 0.4959], ["H", "1a", 0.1299, 0.9594, 0.4499], ["H", "1a", 0.2932, 0.6988, 0.1731], ["H", "1a", 0.3017, 0.3109, 0.216], ["H", "1a", 0.3089, 0.7356, 0.7949], ["H", "1a", 0.6833, 0.2991, 0.1835], ["H", "1a", 0.7037, 0.3233, 0.7927], ["H", "1a", 0.7687, 0.7843, 0.7002], ["H", "1a", 0.901, 0.0921, 0.3944], ["H", "1a", 0.9079, 0.1582, 0.6356], ["S", "1a", 0.2985, 0.3269, 0.8059], ["S", "1a", 0.6772, 0.7002, 0.191], ["O", "1a", 0.1264, 0.7466, 0.2198], ["O", "1a", 0.1565, 0.1916, 0.9928], ["O", "1a", 0.157, 0.5156, 0.6701], ["O", "1a", 0.2564, 0.8988, 0.7557], ["O", "1a", 0.2647, 0.2807, 0.3747], ["O", "1a", 0.3867, 0.415, 0.8931], ["O", "1a", 0.4826, 0.8435, 0.3303], ["O", "1a", 0.4935, 0.1856, 0.6672], ["O", "1a", 0.5901, 0.6075, 0.1092], ["O", "1a", 0.7313, 0.7463, 0.607], ["O", "1a", 0.7369, 0.1354, 0.2299], ["O", "1a", 0.8152, 0.8388, 0.002], ["O", "1a", 0.821, 0.5154, 0.3263], ["O", "1a", 0.8702, 0.2592, 0.7382], ["O", "1a", 0.9675, 0.0236, 0.514]], "relaxed_in": "r²SCAN+U+rVV10 (U = 2.5 eV on Fe)", "starting_structure": "a calculated one from the Materials Cloud three-dimensional crystals database, as copied in the data set Massive Atomic Diversity"}, "ground_state": {"method": "r²SCAN+U+rVV10", "program": "dft", "energy_above_hull_meV_per_atom": 0, "band_gap_eV": 2.65, "magnetic_order": "antiferromagnetic"}, "notes_on_the_results": {"notes": ["Under pressure the structure rearranges, with atoms moving by up to 0.71 Å, so the numbers that follow may be far off, and don't count as results. With 2% less and more volume (steps of 0.02 in ln V), and the shape and atoms relaxed, in the same magnetic order, the pressure changes by +0.17 and −1.11 GPa, which is a bulk modulus of 32.0 GPa. Each 1% of volume changes a by 0.20%, b by 0.37% and c by 0.73%, and the angles too. The r²SCAN+U+rVV10 gap changes by +61 meV when squeezed and by +2 meV when stretched. Those make no single slope. The squeezed side alone gives a dE/d ln V of −3.05 eV and the stretched side 0.09, and neither counts as a result. The least direct gap changes by +82 meV when squeezed and by −1 meV when stretched. Those make no single slope. The squeezed side alone gives a dE/d ln V of −4.08 eV and the stretched side −0.05, and neither counts as a result. The integral of the spin density's size, which is 0.49 μB per atom, changes by +0.08% when squeezed and by +0.07% when stretched, so d ln m/d ln V is 0.00.", "The remaining notes are on the crystal's structure and ground state.", "The crystal's relaxation began in space group R3m with 29 atoms in the primitive cell, and didn't keep that symmetry.", "In rougher runs, whose k-points may differ, another magnetic order has nearly the lowest one's energy, and a gap in r²SCAN+U+rVV10 that is about 0.3 eV narrower."]}, "run_times": {"this_property": ["r²SCAN+U+rVV10 relaxation in a fixed cell, 11 runs (58 atoms, 90 k-points, spin-polarised): from 3.1 min (1 step) to 19 min (15 steps) on 16 vCPUs (AMD EPYC), summing to 2.0 h.", "r²SCAN+U+rVV10 single point with band energies, 3 runs (58 atoms, 90 k-points, bands at 37 k-points, spin-polarised): 2.5 to 2.6 min each on 16 vCPUs (AMD EPYC), summing to 7.6 min.", "Together these used 34 vCPU-hours."]}}